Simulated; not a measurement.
{"series": "Wet etching by acetic acid, with 3 further water molecules: Si–NHSiH₃, with OH or F on the centre", "what_changes": "the number of F groups on the centre", "about": "These values are gathered from the members' own records, and the series may have further members that aren't given here. A pair of members is compared in the methods that have both. The methods disagree on it if two put it in opposite orders, each by more than any stated margin, and it's otherwise too close to tell if one is within that margin. Signs are counted likewise. A percentage is null where the mean size is within the margin. Agreement between methods doesn't show that they're right.", "quantities": [{"quantity": "the free-energy barrier at 25 °C, in kJ/mol, as the largest rise from the separate reactants, their complex or an intermediate", "methods_and_checks": ["Each cluster is a free molecule, whose name gives the bond that breaks after a dash, or as atoms 1 and 2 of its SMILES, and one step's rate isn't a film's etch rate. The functionals' values are def2-TZVPD single points by PySCF 2.15.1, in SMD water unless another continuum is named, on B3LYP-D4's structures, which a learned potential proposed, and with B3LYP-D4's vibrations. Any CCSD(T) is Psi4 1.11's DLPNO, with MP2's correction to the basis limit and ωB97M-V's solvation. The separate reactants are the cluster alone, and the etchant with its waters, each at 1 mol/L but for water, which is pure. Every method's barrier is along the path whose top is the lowest found by ωB97M-V, though it may start from a minimum beside that path, and every method's highest free energy is on that same path, which needn't be the lowest by the other methods. These calculations missed their check against measurements. ωB97M-V's barriers are 13 kJ/mol (17%) off on average for molecules in water, and order 49 of 53 clearly different pairs rightly, but its differences are about as far off as the measured ones are large. Against films' etch rates it's 27 kJ/mol (30%) off for Si, Ge and their compounds, and 44 (54%) too low for metals' oxides. It orders only 24 of 35 clear pairs of films rightly, and wrongly makes nitride faster than silica in dilute HF, and Ge slower than Si in H₂O₂."], "members": [{"member": "Si(OH)₃–NHSiH₃", "note": "Associative.", "ωB97M-V": 52.6, "PBE0-D3(BJ)": 46.3, "r²SCAN-D4": 42.2, "LC-ωPBE-D3(BJ)": 51.5, "ωB97M-V in C-PCM": 55.4}, {"member": "SiF₃–NHSiH₃", "note": "Associative. Its record lists a doubt.", "ωB97M-V": 45.4, "PBE0-D3(BJ)": 43.2, "r²SCAN-D4": 41.1, "LC-ωPBE-D3(BJ)": 48.6, "ωB97M-V in C-PCM": 49.8}], "agreement": {"margin": 4.0, "all methods": {"on_each_member's_sign": {"agree": 2, "disagree": 0}, "on_each_pair's_order": {"agree": 0, "disagree": 0, "too_close_to_tell": 1}}, "PBE0-D3(BJ) against ωB97M-V": {"on_each_member's_sign": {"agree": 2, "disagree": 0}, "on_each_pair's_order": {"agree": 0, "disagree": 0, "too_close_to_tell": 1}, "mean_difference": -4.25, "mean_absolute_difference_as_percent_of_the_mean_size": 8.7, "mean_absolute_difference_in_changes_between_members_as_percent_of_their_mean_size": 56.9}, "r²SCAN-D4 against ωB97M-V": {"on_each_member's_sign": {"agree": 2, "disagree": 0}, "on_each_pair's_order": {"agree": 0, "disagree": 0, "too_close_to_tell": 1}, "mean_difference": -7.35, "mean_absolute_difference_as_percent_of_the_mean_size": 15.0, "mean_absolute_difference_in_changes_between_members_as_percent_of_their_mean_size": 84.7}, "LC-ωPBE-D3(BJ) against ωB97M-V": {"on_each_member's_sign": {"agree": 2, "disagree": 0}, "on_each_pair's_order": {"agree": 0, "disagree": 0, "too_close_to_tell": 1}, "mean_difference": 1.05, "mean_absolute_difference_as_percent_of_the_mean_size": 4.4, "mean_absolute_difference_in_changes_between_members_as_percent_of_their_mean_size": 59.7}, "ωB97M-V in C-PCM against ωB97M-V": {"on_each_member's_sign": {"agree": 2, "disagree": 0}, "on_each_pair's_order": {"agree": 1, "disagree": 0}, "mean_difference": 3.6, "mean_absolute_difference_as_percent_of_the_mean_size": 7.3, "mean_absolute_difference_in_changes_between_members_as_percent_of_their_mean_size": 22.2}}}, {"quantity": "the path's highest free energy above the separate reactants at 25 °C, in kJ/mol", "methods_and_checks": ["Each cluster is a free molecule, whose name gives the bond that breaks after a dash, or as atoms 1 and 2 of its SMILES, and one step's rate isn't a film's etch rate. The functionals' values are def2-TZVPD single points by PySCF 2.15.1, in SMD water unless another continuum is named, on B3LYP-D4's structures, which a learned potential proposed, and with B3LYP-D4's vibrations. Any CCSD(T) is Psi4 1.11's DLPNO, with MP2's correction to the basis limit and ωB97M-V's solvation. The separate reactants are the cluster alone, and the etchant with its waters, each at 1 mol/L but for water, which is pure. Every method's barrier is along the path whose top is the lowest found by ωB97M-V, though it may start from a minimum beside that path, and every method's highest free energy is on that same path, which needn't be the lowest by the other methods. These calculations missed their check against measurements. ωB97M-V's barriers are 13 kJ/mol (17%) off on average for molecules in water, and order 49 of 53 clearly different pairs rightly, but its differences are about as far off as the measured ones are large. Against films' etch rates it's 27 kJ/mol (30%) off for Si, Ge and their compounds, and 44 (54%) too low for metals' oxides. It orders only 24 of 35 clear pairs of films rightly, and wrongly makes nitride faster than silica in dilute HF, and Ge slower than Si in H₂O₂."], "members": [{"member": "Si(OH)₃–NHSiH₃", "ωB97M-V": 52.6, "PBE0-D3(BJ)": 46.3, "r²SCAN-D4": 42.2, "LC-ωPBE-D3(BJ)": 51.5, "ωB97M-V in C-PCM": 55.4}, {"member": "SiF₃–NHSiH₃", "ωB97M-V": 22.1, "PBE0-D3(BJ)": 26.5, "r²SCAN-D4": 17.6, "LC-ωPBE-D3(BJ)": 22.1, "ωB97M-V in C-PCM": 32.8}], "agreement": {"margin": 4.0, "all methods": {"on_each_member's_sign": {"agree": 2, "disagree": 0}, "on_each_pair's_order": {"agree": 1, "disagree": 0}}, "PBE0-D3(BJ) against ωB97M-V": {"on_each_member's_sign": {"agree": 2, "disagree": 0}, "on_each_pair's_order": {"agree": 1, "disagree": 0}, "mean_difference": -0.95, "mean_absolute_difference_as_percent_of_the_mean_size": 14.3, "mean_absolute_difference_in_changes_between_members_as_percent_of_their_mean_size": 35.1}, "r²SCAN-D4 against ωB97M-V": {"on_each_member's_sign": {"agree": 2, "disagree": 0}, "on_each_pair's_order": {"agree": 1, "disagree": 0}, "mean_difference": -7.45, "mean_absolute_difference_as_percent_of_the_mean_size": 19.9, "mean_absolute_difference_in_changes_between_members_as_percent_of_their_mean_size": 19.3}, "LC-ωPBE-D3(BJ) against ωB97M-V": {"on_each_member's_sign": {"agree": 2, "disagree": 0}, "on_each_pair's_order": {"agree": 1, "disagree": 0}, "mean_difference": -0.55, "mean_absolute_difference_as_percent_of_the_mean_size": 1.5, "mean_absolute_difference_in_changes_between_members_as_percent_of_their_mean_size": 3.6}, "ωB97M-V in C-PCM against ωB97M-V": {"on_each_member's_sign": {"agree": 2, "disagree": 0}, "on_each_pair's_order": {"agree": 1, "disagree": 0}, "mean_difference": 6.75, "mean_absolute_difference_as_percent_of_the_mean_size": 18.1, "mean_absolute_difference_in_changes_between_members_as_percent_of_their_mean_size": 25.9}}}, {"quantity": "the free energy of the whole reaction with the neutral reagent, between separate molecules with no explicit water at 25 °C, in kJ/mol", "methods_and_checks": ["Each cluster is a free molecule, whose name gives the bond that breaks after a dash, or as atoms 1 and 2 of its SMILES, and one step's rate isn't a film's etch rate. The functionals' values are def2-TZVPD single points by PySCF 2.15.1, in SMD water unless another continuum is named, on B3LYP-D4's structures, which a learned potential proposed, and with B3LYP-D4's vibrations. Any CCSD(T) is Psi4 1.11's DLPNO, with MP2's correction to the basis limit and ωB97M-V's solvation. The separate reactants are the cluster alone, and the etchant with its waters, each at 1 mol/L but for water, which is pure.", "Against eight measured equilibria, ωB97M-V's net reactions are 28 kJ/mol (109%) too favourable for the four in which HF replaces a borate's OH, and 6 (47%) off on average for the rest."], "members": [{"member": "Si(OH)₃–NHSiH₃", "ωB97M-V": -14.1, "PBE0-D3(BJ)": -10.3, "r²SCAN-D4": -15.8, "LC-ωPBE-D3(BJ)": -9.5, "CCSD(T)": -13.8, "ωB97M-V in C-PCM": -18.3}, {"member": "SiF₃–NHSiH₃", "ωB97M-V": 9.4, "PBE0-D3(BJ)": 13.4, "r²SCAN-D4": 6.4, "LC-ωPBE-D3(BJ)": 15.4, "CCSD(T)": 7.6, "ωB97M-V in C-PCM": 3.9}], "agreement": {"margin": 4.0, "all methods": {"on_each_member's_sign": {"agree": 1, "disagree": 0, "too_close_to_tell": 1}, "on_each_pair's_order": {"agree": 1, "disagree": 0}}, "PBE0-D3(BJ) against ωB97M-V": {"on_each_member's_sign": {"agree": 2, "disagree": 0}, "on_each_pair's_order": {"agree": 1, "disagree": 0}, "mean_difference": 3.9, "mean_absolute_difference_as_percent_of_the_mean_size": 33.2, "mean_absolute_difference_in_changes_between_members_as_percent_of_their_mean_size": 0.9}, "r²SCAN-D4 against ωB97M-V": {"on_each_member's_sign": {"agree": 2, "disagree": 0}, "on_each_pair's_order": {"agree": 1, "disagree": 0}, "mean_difference": -2.35, "mean_absolute_difference_as_percent_of_the_mean_size": 20.0, "mean_absolute_difference_in_changes_between_members_as_percent_of_their_mean_size": 5.5}, "LC-ωPBE-D3(BJ) against ωB97M-V": {"on_each_member's_sign": {"agree": 2, "disagree": 0}, "on_each_pair's_order": {"agree": 1, "disagree": 0}, "mean_difference": 5.3, "mean_absolute_difference_as_percent_of_the_mean_size": 45.1, "mean_absolute_difference_in_changes_between_members_as_percent_of_their_mean_size": 6.0}, "CCSD(T) against ωB97M-V": {"on_each_member's_sign": {"agree": 2, "disagree": 0}, "on_each_pair's_order": {"agree": 1, "disagree": 0}, "mean_difference": -0.75, "mean_absolute_difference_as_percent_of_the_mean_size": 8.9, "mean_absolute_difference_in_changes_between_members_as_percent_of_their_mean_size": 8.9}, "ωB97M-V in C-PCM against ωB97M-V": {"on_each_member's_sign": {"agree": 1, "disagree": 0, "too_close_to_tell": 1}, "on_each_pair's_order": {"agree": 1, "disagree": 0}, "mean_difference": -4.85, "mean_absolute_difference_as_percent_of_the_mean_size": 41.3, "mean_absolute_difference_in_changes_between_members_as_percent_of_their_mean_size": 5.5}}}]}